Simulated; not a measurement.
{"formula": "CsNiPS4", "space_group": "I4/mcm", "property": "electric field gradients and quadrupole couplings", "method": {"name": "r²SCAN+rVV10", "program": "our DFT code", "known_error": "In our tests on 74 crystals, 83 quadrupole couplings of various elements lay typically 10% from the measured ones, and within 25% four times in five, though small ones can be far off."}, "notes": ["The gradients are for atoms at rest. Vzz is the tensor's principal value of largest size. A coupling is the size of eQVzz/h, for the isotope's tabulated quadrupole moment Q (Stone, IAEA, INDC(NDS)-0833, 2021).", "The gradient at Ni is less sure than the known error says. In our repeats of gradients over 0.3 × 10²¹ V/m² that passed our other checks, our DFT code's and VASP's sizes differed by over a quarter at 17 of 48 sites of Ni and 12 of 44 of Ir, against 4% of all others.", "The remaining notes are on the crystal's structure and ground state.", "The gap in r²SCAN+rVV10 is typically 20 to 30% too narrow, by our tests."], "structure": {"cell": {"a": 8.434, "c": 11.793}, "sites": [["Cs", "4a", 0, 0, 0.25], ["Ni", "4d", 0, 0.5, 0], ["P", "4b", 0, 0.5, 0.25], ["S", "16l", 0.1278, 0.6278, 0.1343]], "relaxed_in": "r²SCAN+rVV10", "starting_structure": "a calculated one from the Open Quantum Materials Database"}, "values": {"sites": {"Cs": {"Vzz_1e21_V_per_m2": 6.85, "asymmetry": 0.0, "isotope": "133Cs", "quadrupole_coupling_size_MHz": 0.568, "highest_NQR_line_MHz": 0.122}, "Ni": {"Vzz_1e21_V_per_m2": -19.4, "asymmetry": 0.04, "isotope": "61Ni", "quadrupole_coupling_size_MHz": 75.9, "highest_NQR_line_MHz": 37.9}, "P": {"Vzz_1e21_V_per_m2": -0.88, "asymmetry": 0.0}, "S": {"Vzz_1e21_V_per_m2": 15.7, "asymmetry": 0.72, "Vzz_axis": "at 13° to its shortest bond (to P)", "isotope": "33S", "quadrupole_coupling_size_MHz": 26.3, "highest_NQR_line_MHz": 14.3}}}, "ground_state": {"method": "r²SCAN+rVV10", "program": "our DFT code", "energy_above_hull_meV_per_atom": 48, "magnetic_order": "none"}, "notes_on_the_results": {"notes": ["By Löwdin's projections, S's p orbital along the axis of Vzz holds 1.21 electrons, and the two across it 1.67 each on average. These counts move charge from anions to cations, so they compare only between sites with like neighbours, and to about 0.03 electron. In our tests such counts followed large changes of a gradient, but not always those of about 10%."]}, "run_times": {"this_property": ["Our DFT code, r²SCAN+rVV10 single point with electric field gradients (14 atoms, 5×5×5 k-mesh): 31 s on 4 vCPUs (Intel Xeon).", "Our DFT code, r²SCAN+rVV10 single point (14 atoms, 5×5×5 k-mesh): 39 s on 4 vCPUs (Intel Xeon).", "Together these used 4.7 vCPU-minutes."]}}